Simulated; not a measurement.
{"formula": "Ca2MgSn5", "space_group": "Pbam", "property": "Bader charges", "method": {"name": "r²SCAN, with Bader's analysis of the density", "program": "our DFT code", "known_error": "In our tests on over 100 crystals, our DFT code's and VASP's mean charges of an element differed by 0.01 e in the median, and by about 0.3 e at most, in perchlorates, where our DFT code's match a calculation with all the electrons."}, "notes": ["Sites are numbered by element in the order of the structure's list, and are given only where an element's atoms differ by 0.05 e or more.", "A Bader charge is not an oxidation state: in a salt it's usually smaller, and in an alloy it also counts how the atoms share the space.", "Our own script averages the atoms' charges, and gives any maximum of the density on a bond between two like atoms of a non-metal or metalloid to those atoms.", "Electrons between the atoms, as in an electride, count as an atom's unless the density has a maximum there.", "The values leave out spin–orbit coupling.", "The remaining notes are on the crystal's structure and ground state.", "r²SCAN puts grey tin, the reference for Sn, about 0.1 eV per atom too far below white tin, the metal (against the real difference in Mehl et al., arXiv:2010.07168). So a metal's formation energy can be about 0.1 eV too high for each Sn atom, as our fit to measured intermetallics also finds, with a wide scatter. That changes its energy above the hull only where elemental Sn is a competing phase."], "values": {"mean_charges_e": {"Ca": 1.31, "Mg": 1.36, "Sn": -0.8}, "charges_of_unlike_sites_e": {"Sn1": -0.86, "Sn2": -0.88, "Sn3": -0.68}, "mean_basin_volumes_Å3": {"Ca": 14.3, "Mg": 9.3, "Sn": 34.0}}, "structure": {"cell": {"a": 6.559, "b": 13.16, "c": 4.821}, "sites": [["Ca", "4g", 0.2218, 0.3676, 0], ["Mg", "2b", 0, 0, 0.5], ["Sn", "2d", 0, 0.5, 0.5], ["Sn", "4g", 0.2228, 0.1171, 0], ["Sn", "4h", 0.0148, 0.757, 0.5]], "relaxed_in": "r²SCAN", "starting_structure": "a calculated one from the Alexandria database"}, "ground_state": {"method": "r²SCAN", "program": "our DFT code", "energy_above_hull_meV_per_atom": 80, "magnetic_order": "none"}, "run_times": {"this_property": ["Our DFT code, r²SCAN single point with Bader charges (16 atoms, 216 k-points): 11 s on 16 vCPUs (AMD EPYC)."]}}